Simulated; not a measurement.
{"fragment": "CH4", "formula": "CH4", "covered_by": "CH3*, 12 in the cell, or 7.8 a nm²", "face": "NbSi₂(10-12)", "about": "Part of a network of reactions for the thermal atomic layer deposition of NbSi2 on itself. The slab was cut from the crystal at rev-vdW-DF2's lattice (a = 4.810, c = 6.607 Å), and is 7.6 Å thick, with its lowest 52% of atoms held and Si outermost. In rev-vdW-DF2 it had the lowest surface energy, by only 1 to 3%, of 24 endings of 6 low-index faces that aren't polar, each in its smallest cell, at chemical potentials midway between those of the film's equilibria with its two neighbouring solids. In rev-vdW-DF2's tests of this slab with Cl, CO and an adatom, a finer k-mesh than the energies' moved an energy of adsorption by up to 0.006 eV (0.5%), a wider cell (where the site was the same) by 0.01 eV (1.0%), and more held layers by 0.03 eV (2.5%), where the percentages are of those energies' mean size.", "method": "Plane-wave PAW DFT in our DFT code. rev-vdW-DF2 made the structures and vibrations, from starts that learned potentials proposed, and r²SCAN+rVV10, optB88-vdW and RPBE are single points on those structures. optB88-vdW is close kin to rev-vdW-DF2, so their agreement shows little. RPBE has no dispersion, so it binds large fragments too weakly, to the slab and to each other. A star marks what is adsorbed. Energies are electronic, with no zero-point energy unless they say so. PET-MAD ran with D3 dispersion. The slab is Nb27Si60, with its lowest 45 atoms held, in a cell of 1.53 nm² by 25 Å, with a dipole correction. Its k-mesh is 2×2 shifted for structures and 3×3 shifted for energies, which are extrapolated from a Gaussian smearing of 0.2 eV. Each energy had a search for lower electronic states. rev-vdW-DF2's also tested for a magnet, and the other methods have spin only where it found one. In a bond or a structure the slab's atoms are marked (s) and the layer's (l), and z is from the slab's highest atom under the layer alone. Atoms count as bonded within 1.22 times the sum of their covalent radii plus 0.1 Å, and hollows of different stacking aren't told apart. Wavenumbers are with the slab held still, so by the reduced mass the stretch of a bond to one of its atoms is too low, by up to about half where that atom is much the lighter. The layer is held still too, so the stretch of a heavy atom's bond to one of its light atoms can be several times too low. The layer's copies are spectators, and whatever the equation names is added to them. Every structure has that same count, which stay whole on the slab but are arranged anew, and its energy is taken against the layer alone, as its own search arranged it, which needn't be the lowest way. What is added can squeeze the spectators into the rest of a small cell, which can cost more than on a wide face at this coverage. Only a metal atom that is added, bare or in a complex, may bond to spectators, and not if one of its ligands is their like. Any other bond to one counts as another species, and so as another step. Whether such a layer would form, or last at a process's temperature, isn't tested here.", "the_layer_alone_in_rev-vdW-DF2": {"copies_by_their_bonds": {"C to 1 Si": 6, "C to 1 Nb and 1 Si; H to 1 Nb": 5, "C to 1 Nb": 1}, "it_rebuilds_the_face": "It moves atoms of the slab by up to about 1.5 Å."}, "known_errors": ["Against 9 binding energies of H, O and small molecules on Ru, Rh and Ir, derived from measurements, the mean absolute error was 0.33 eV (29% of the mean size) in rev-vdW-DF2, 0.49 (43%) in r²SCAN+rVV10, 0.33 (29%) in optB88-vdW and 0.29 (25%) in RPBE. In rev-vdW-DF2, all of them were too strong. RPBE's error is mostly that of NH₃ and two alkanes, which it binds too weakly or not at all. In rev-vdW-DF2, 7 differences between them of over 0.2 eV (0.61 on average) were 25% off, and 100% had the right sign. So rev-vdW-DF2 missed our pass mark (0.2 eV and 25%, with differences under 50% off and 85% right in sign). Trends between faces are barely tested. No measured case had a halogen, a precursor or a large ligand, or was on Mo or a compound.", "That check is of clean faces. Among spectators only two values were checked, water's binding among O on Ru and CO's barrier to burning among O on Rh (with 0.44 of a layer, against the measured 0.5), and the mean absolute error was 0.18 eV (20% of the mean size) in rev-vdW-DF2, 0.33 (37%) in r²SCAN+rVV10, 0.18 (21%) in optB88-vdW and 0.27 (30%) in RPBE. These are too few for a pass.", "A lower arrangement may exist. A fragment that is no step's reactant has seldom had such a start.", "Of 161 random states and tops on covered faces, a search twice as long from another seed found one lower by over 0.1 eV for 29 (18%), by 1.12 eV at most, and only a higher one for 25. It found one for 1 of the 2 that had none.", "In 14 random cases with no spin in the narrower cells, VASP's r²SCAN+rVV10 gave the saddles' heights over their two ends within 0.008 eV of this program's on average (1.0% of their mean size), and 0.04 eV at worst."], "search": "The learned potential PET-MAD relaxed 118 starts, and then 64 changes to the lowest. Some were set aside, as one of the slab's atoms left its site (4 starts). Another learned potential relaxed the lowest again. DFT relaxed 5 of the proposed structures.", "reaction": "CH4(g) → CH4*", "its_energy_eV": {"covered": {"rev-vdW-DF2": -0.15, "r²SCAN+rVV10": -0.16, "optB88-vdW": -0.2, "RPBE": 0.08, "range": "0.28 eV, 190% of their mean size (0.05 eV without RPBE)", "signs": "differ, but only by RPBE's"}, "clean": {"rev-vdW-DF2": -0.14, "r²SCAN+rVV10": -0.14, "optB88-vdW": -0.18, "RPBE": 0.06}}, "rise_from_the_clean_face_eV": {"rev-vdW-DF2": -0.01, "r²SCAN+rVV10": -0.02, "optB88-vdW": -0.03, "RPBE": 0.03, "range": "0.06 eV, of values near zero (0.02 eV without RPBE)", "signs": "too near zero to tell"}, "in_rev-vdW-DF2": {"bonded": "it lies clear of the slab", "bonded_on_the_clean_face": "no bond to the slab", "bonds_to_the_slab_Å": "none, and the nearest contact is 3.72 Å", "own_bonds_Å": {"C1–H2": 1.1, "C1–H3": 1.1, "C1–H4": 1.1, "C1–H5": 1.1}, "bader_charge_e": -0.0, "bader_charges_e": {"C1": -0.0, "H2": 0.0, "H3": -0.0, "H4": -0.0, "H5": -0.0}, "work_function_eV": {"the_layer_alone": 3.68, "with_it": 3.67}, "wavenumbers_cm-1": "32i 48 64 90 106 132 1286 1289 1291 1505 1507 2944 3049 3053 3056", "to_the_nearest_spectators_Å": ["H4–H(l) 2.62", "H3–H(l) 2.66", "H4–H(l) 2.85"], "structure_Å": "C1 0.00 0.00 3.38; H2 -0.75 -0.53 3.97; H3 0.70 -0.73 2.94; H4 -0.50 0.55 2.57; H5 0.55 0.70 4.02; H(l) -2.81 0.13 1.40; H(l) -0.17 -1.59 0.58; H(l) -1.38 1.95 0.25"}, "notes_on_the_results": {"doubts": ["CH4*, with the layer, moves an atom of the slab by about 1.53 Å, so it doesn't simply lie on the face as that was cut."]}, "run_times": ["a search for a fragment's layers with the learned potential PET-MAD (167 atoms): 6,294 s on 16 vCPUs (AMD EPYC).", "anneals by molecular dynamics, and relaxations with a learned potential, and not DFT (135 atoms): 96 s on one shared H100.", "relaxations with a learned potential, and not DFT, 2 runs (135 to 140 atoms): 2 s each on one shared H100.", "rev-vdW-DF2 relaxation of a slab in our DFT code, 9 runs (135 to 140 atoms): 147 to 523 s each on 16 vCPUs (AMD EPYC, Intel Xeon).", "rev-vdW-DF2 single point on a slab in our DFT code, with a search for lower electronic states, 3 runs (135 to 140 atoms): 59 to 635 s each on 16 vCPUs (AMD EPYC, Intel Xeon).", "a search for a fragment's poses with the learned potential PET-MAD (92 atoms): 174 s on 16 vCPUs (Intel Xeon).", "a search for a fragment's poses among spectators with the learned potential PET-MAD (140 atoms): 1,031 s on 16 vCPUs (AMD EPYC).", "r²SCAN+rVV10 single point on a slab in our DFT code, with a search for lower electronic states, 2 runs (135 to 140 atoms): 143 to 246 s each on 16 vCPUs (AMD EPYC).", "optB88-vdW single point on a slab in our DFT code, with a search for lower electronic states, 2 runs (135 to 140 atoms): 78 to 159 s each on 16 vCPUs (AMD EPYC, Intel Xeon).", "RPBE single point on a slab in our DFT code, with a search for lower electronic states, 2 runs (135 to 140 atoms): 52 to 64 s each on 16 vCPUs (AMD EPYC).", "rev-vdW-DF2 force constants of an adsorbate by finite differences in our DFT code (140 atoms): 456 s on 16 vCPUs (AMD EPYC)."]}